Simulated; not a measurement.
{"formula": "YNi6Ge4", "space_group": "P-6m2", "property": "phonon-limited electrical resistivity", "method": {"name": "Harmonic phonons and their coupling to the electrons by linear response in r²SCAN, without spin–orbit coupling, and then the Boltzmann equation, whose result our own script scales to the converged plasma energy", "program": "dft", "known_error": "In our tests it gave 0.35 to 1.6 times the measured resistivities of 37 compounds, and typically 0.85 times."}, "notes": ["The mesh of phonons stands for a supercell 11 Å wide. The electrons' smearing of 0.4 eV, with which the phonons were calculated, can hide a weak charge-density wave. For the sums over the Fermi surface, the phonons and their coupling were interpolated onto a much denser mesh.", "The resistivity that is given without an axis is the inverse of the conductivity's mean over directions, the mean free path is a mean too, and the plasma energy a root mean square.", "In our tests on 20 superconductors, λ in r²SCAN was typically 1.5 times the value inferred from experiment."], "caution": "Some of these results are doubtful; see the notes after them.", "structure": {"cell": {"a": 6.751, "c": 3.748}, "sites": [["Y", "1a", 0, 0, 0], ["Ni", "3j", 0.5369, 0.4631, 0], ["Ni", "3k", 0.2056, 0.7944, 0.5], ["Ge", "1c", "1/3", "2/3", 0], ["Ge", "3k", 0.8079, 0.1921, 0.5]], "relaxed_in": "r²SCAN", "starting_structure": "a calculated one from the Alexandria database"}, "values": {"resistivity_300K_microohm_cm": 37, "resistivity_by_axis_300K_microohm_cm": {"a": 44, "c": 28}, "resistivity_rise_300K_percent_per_K": 0.37, "resistivity_77K_microohm_cm": 5.5, "resistivity_of_8nm_wire_along_best_of_three_axes_300K_microohm_cm": 38, "current_weighted_mean_free_path_300K_nm": 6.4, "drude_lifetime_300K_fs": 14, "electronic_thermal_conductivity_by_wiedemann_franz_300K_W_per_m_K": 20, "plasma_energy_eV": 3.1, "plasma_energy_by_axis_eV": {"a": 2.9, "c": 3.6}, "root_mean_square_fermi_speed_1e6_m_per_s": 0.29, "states_of_both_spins_at_fermi_level_per_eV_per_atom": 0.61, "electron_phonon_coupling_lambda": 0.33, "transport_electron_phonon_coupling": 0.33, "phonon_energy_below_which_half_of_the_transport_coupling_lies_meV": 18, "phonon_energy_below_which_half_of_the_resistivity_at_77K_lies_meV": 15}, "ground_state": {"method": "r²SCAN", "program": "dft", "energy_above_hull_meV_per_atom": 7, "magnetic_order": "none"}, "notes_on_the_results": {"notes": ["The density of states is averaged over much less than 0.1 eV, and a mean over that range differs from it.", "In μΩ cm, the resistivity is 1207 times the transport coupling, λ_tr, over the square of the plasma energy in eV, times 0.95 for how fully 300 K excites the phonons, and times 0.95 for the rest: the current favours the states that scatter least, and the bands change within kT of the Fermi level. The rise with temperature and the value at 77 K are by Ziman's formula, which at 77 K lay 10 to 80% above the full Boltzmann equation in our tests.", "The wire is a square one along c, the best of three directions at right angles, whose walls scatter every electron diffusely. Wires in other directions may differ: in our two tests on cubic metals, they gave up to 7% more in NiAl, and about twice as much in ReO₃.", "The mean free path isn't scaled to the converged plasma energy, and its convergence with the mesh for the Fermi surface wasn't checked. With an eighth of the points on the mesh for the Fermi surface, the resistivity comes out within 1%, and the wire's differs by 1%. The full mesh's density of states is within 3% of the converged one. The phonons' own mesh wasn't refined. At q = (0, 0, 0.5) and q = (0.5, 0, 0.5) in the reciprocal axes of the cell that is given, where a distortion would double the primitive cell, the phonons are merely interpolated, so an instability there could be missed."]}, "run_times": {"this_property": ["r²SCAN single point, 2 runs (11 atoms): 12 s (96 k-points) and 50 s (832 k-points) on 4 vCPUs (Intel Xeon).", "r²SCAN relaxation (11 atoms, 360 k-points, 4 steps): 25 s on 16 vCPUs (Intel Xeon).", "r²SCAN DFPT electron–phonon coupling with its ground state, Boltzmann resistivity and Eliashberg equations (11 atoms, 324 k-points, 12-point q-mesh, 6,144-point fine k- and q-mesh): 16 min on 60 vCPUs (Intel Xeon).", "Together these used 16 vCPU-hours."]}}